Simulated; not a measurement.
{"formula": "C16H22STi", "space_group": "P-1", "property": "electric field gradients and quadrupole couplings", "method": {"name": "r²SCAN+rVV10", "program": "dft", "known_error": "In our tests on 74 crystals, 83 quadrupole couplings of various elements lay typically 10% from the measured ones, and within 25% four times in five, though small ones can be far off."}, "notes": ["The gradients are for atoms at rest. Vzz is the tensor's principal value of largest size. A coupling is the size of eQVzz/h, for the isotope's tabulated quadrupole moment Q (Stone, IAEA, INDC(NDS)-0833, 2021). A site's number counts its element's sites in the structure's order.", "Our tests had no ²H. Where water or a CH₃, NH₃ or NH₄ group turns, a measured coupling is an average, and can be far smaller.", "The remaining notes are on the crystal's structure and ground state.", "In a crystal of molecules, the gap in r²SCAN+rVV10 was typically 35 to 45% narrower than by G₀W₀ in our tests."], "values": {"sites": {"Ti": {"Vzz_1e21_V_per_m2": 5.11, "asymmetry": 0.72, "Vzz_axis": "at 72° to its shortest bond (to C)", "isotope": "49Ti", "quadrupole_coupling_size_MHz": 30.5, "highest_NQR_line_MHz": 6.18}, "C1": {"Vzz_1e21_V_per_m2": 2.09, "asymmetry": 0.16}, "C2": {"Vzz_1e21_V_per_m2": 2.15, "asymmetry": 0.18}, "C3": {"Vzz_1e21_V_per_m2": -2.28, "asymmetry": 0.35}, "C4": {"Vzz_1e21_V_per_m2": 0.66, "asymmetry": 0.54}, "C5": {"Vzz_1e21_V_per_m2": 2.84, "asymmetry": 0.28}, "C6": {"Vzz_1e21_V_per_m2": 2.8, "asymmetry": 0.32}, "C7": {"Vzz_1e21_V_per_m2": 2.27, "asymmetry": 0.3}, "C8": {"Vzz_1e21_V_per_m2": 0.7, "asymmetry": 0.47}, "C9": {"Vzz_1e21_V_per_m2": 2.27, "asymmetry": 0.25}, "C10": {"Vzz_1e21_V_per_m2": 3.28, "asymmetry": 0.27}, "C11": {"Vzz_1e21_V_per_m2": -1.67, "asymmetry": 0.03}, "C12": {"Vzz_1e21_V_per_m2": 0.73, "asymmetry": 0.14}, "C13": {"Vzz_1e21_V_per_m2": -1.61, "asymmetry": 0.01}, "C14": {"Vzz_1e21_V_per_m2": 2.16, "asymmetry": 0.2}, "C15": {"Vzz_1e21_V_per_m2": 2.25, "asymmetry": 0.24}, "C16": {"Vzz_1e21_V_per_m2": 2.16, "asymmetry": 0.13}, "H1": {"Vzz_1e21_V_per_m2": 2.96, "asymmetry": 0.05, "isotope": "2H", "quadrupole_coupling_size_MHz": 0.205, "highest_NQR_line_MHz": 0.156}, "H2": {"Vzz_1e21_V_per_m2": 2.95, "asymmetry": 0.06, "isotope": "2H", "quadrupole_coupling_size_MHz": 0.204, "highest_NQR_line_MHz": 0.156}, "H3": {"Vzz_1e21_V_per_m2": 2.81, "asymmetry": 0.03, "isotope": "2H", "quadrupole_coupling_size_MHz": 0.194, "highest_NQR_line_MHz": 0.147}, "H4": {"Vzz_1e21_V_per_m2": 2.81, "asymmetry": 0.03, "isotope": "2H", "quadrupole_coupling_size_MHz": 0.194, "highest_NQR_line_MHz": 0.147}, "H5": {"Vzz_1e21_V_per_m2": 2.76, "asymmetry": 0.03, "isotope": "2H", "quadrupole_coupling_size_MHz": 0.191, "highest_NQR_line_MHz": 0.144}, "H6": {"Vzz_1e21_V_per_m2": 2.8, "asymmetry": 0.04, "isotope": "2H", "quadrupole_coupling_size_MHz": 0.193, "highest_NQR_line_MHz": 0.147}, "H7": {"Vzz_1e21_V_per_m2": 2.81, "asymmetry": 0.06, "isotope": "2H", "quadrupole_coupling_size_MHz": 0.194, "highest_NQR_line_MHz": 0.149}, "H8": {"Vzz_1e21_V_per_m2": 2.83, "asymmetry": 0.06, "isotope": "2H", "quadrupole_coupling_size_MHz": 0.196, "highest_NQR_line_MHz": 0.15}, "H9": {"Vzz_1e21_V_per_m2": 2.87, "asymmetry": 0.09, "isotope": "2H", "quadrupole_coupling_size_MHz": 0.198, "highest_NQR_line_MHz": 0.153}, "H10": {"Vzz_1e21_V_per_m2": 2.96, "asymmetry": 0.06, "isotope": "2H", "quadrupole_coupling_size_MHz": 0.204, "highest_NQR_line_MHz": 0.157}, "H11": {"Vzz_1e21_V_per_m2": 2.78, "asymmetry": 0.04, "isotope": "2H", "quadrupole_coupling_size_MHz": 0.192, "highest_NQR_line_MHz": 0.146}, "H12": {"Vzz_1e21_V_per_m2": 2.93, "asymmetry": 0.08, "isotope": "2H", "quadrupole_coupling_size_MHz": 0.202, "highest_NQR_line_MHz": 0.156}, "H13": {"Vzz_1e21_V_per_m2": 2.95, "asymmetry": 0.07, "isotope": "2H", "quadrupole_coupling_size_MHz": 0.204, "highest_NQR_line_MHz": 0.157}, "H14": {"Vzz_1e21_V_per_m2": 2.84, "asymmetry": 0.04, "isotope": "2H", "quadrupole_coupling_size_MHz": 0.196, "highest_NQR_line_MHz": 0.149}, "H15": {"Vzz_1e21_V_per_m2": 2.75, "asymmetry": 0.04, "isotope": "2H", "quadrupole_coupling_size_MHz": 0.19, "highest_NQR_line_MHz": 0.144}, "H16": {"Vzz_1e21_V_per_m2": 2.98, "asymmetry": 0.05, "isotope": "2H", "quadrupole_coupling_size_MHz": 0.206, "highest_NQR_line_MHz": 0.157}, "H17": {"Vzz_1e21_V_per_m2": 2.78, "asymmetry": 0.03, "isotope": "2H", "quadrupole_coupling_size_MHz": 0.192, "highest_NQR_line_MHz": 0.146}, "H18": {"Vzz_1e21_V_per_m2": 2.98, "asymmetry": 0.05, "isotope": "2H", "quadrupole_coupling_size_MHz": 0.206, "highest_NQR_line_MHz": 0.157}, "H19": {"Vzz_1e21_V_per_m2": 2.78, "asymmetry": 0.03, "isotope": "2H", "quadrupole_coupling_size_MHz": 0.192, "highest_NQR_line_MHz": 0.146}, "H20": {"Vzz_1e21_V_per_m2": 2.79, "asymmetry": 0.06, "isotope": "2H", "quadrupole_coupling_size_MHz": 0.193, "highest_NQR_line_MHz": 0.147}, "H21": {"Vzz_1e21_V_per_m2": 2.8, "asymmetry": 0.05, "isotope": "2H", "quadrupole_coupling_size_MHz": 0.193, "highest_NQR_line_MHz": 0.148}, "H22": {"Vzz_1e21_V_per_m2": 2.94, "asymmetry": 0.06, "isotope": "2H", "quadrupole_coupling_size_MHz": 0.204, "highest_NQR_line_MHz": 0.156}, "S": {"Vzz_1e21_V_per_m2": 17.3, "asymmetry": 0.29, "isotope": "33S", "quadrupole_coupling_size_MHz": 29.1, "highest_NQR_line_MHz": 14.7}}}, "structure": {"cell": {"a": 6.828, "b": 7.736, "c": 14.864, "alpha": 75.09, "beta": 80.21, "gamma": 81}, "sites": [["Ti", "2i", 0.174, 0.2705, 0.1729], ["C", "2i", 0.1243, 0.2612, 0.0199], ["C", "2i", 0.1359, 0.0816, 0.075], ["C", "2i", 0.195, 0.633, 0.6854], ["C", "2i", 0.1886, 0.9618, 0.5976], ["C", "2i", 0.198, 0.7662, 0.6005], ["C", "2i", 0.2268, 0.4491, 0.6839], ["C", "2i", 0.2236, 0.713, 0.5161], ["C", "2i", 0.2402, 0.303, 0.7719], ["C", "2i", 0.2542, 0.4037, 0.5975], ["C", "2i", 0.2509, 0.5327, 0.5128], ["C", "2i", 0.2703, 0.5172, 0.167], ["C", "2i", 0.2774, 0.4785, 0.4214], ["C", "2i", 0.3015, 0.1051, 0.2882], ["C", "2i", 0.3112, 0.3241, 0.0121], ["C", "2i", 0.3298, 0.0338, 0.1014], ["C", "2i", 0.4376, 0.1839, 0.063], ["H", "2i", -0.0053, 0.3382, 0.99], ["H", "2i", 0.0154, -0.0021, 0.0954], ["H", "2i", 0.0631, 1.0085, 0.645], ["H", "2i", 0.1024, 0.3071, 0.8212], ["H", "2i", 0.1417, 0.4295, 0.4126], ["H", "2i", 0.1786, 0.0439, 0.5265], ["H", "2i", 0.19, 0.5526, 0.2315], ["H", "2i", 0.2287, 0.1578, 0.349], ["H", "2i", 0.2267, 0.8166, 0.451], ["H", "2i", 0.2525, 0.6326, 0.1075], ["H", "2i", 0.2707, 0.1706, 0.7558], ["H", "2i", 0.2823, 0.2626, 0.5964], ["H", "2i", 0.2943, 0.9604, 0.3034], ["H", "2i", 0.309, 0.5921, 0.3622], ["H", "2i", 0.3247, 0.9857, 0.6199], ["H", "2i", 0.3494, 0.456, 0.9742], ["H", "2i", 0.3586, 0.3195, 0.8091], ["H", "2i", 0.385, 0.9063, 0.1442], ["H", "2i", 0.4007, 0.3708, 0.4181], ["H", "2i", 0.43, 0.4848, 0.1745], ["H", "2i", 0.4594, 0.1286, 0.2742], ["H", "2i", 0.4116, 0.8086, 0.9261], ["S", "2i", 0.1731, 0.6978, 0.794]], "relaxed_in": "r²SCAN+rVV10", "starting_structure": "a measured one from the Crystallography Open Database"}, "ground_state": {"method": "r²SCAN+rVV10", "program": "dft", "energy_above_hull_meV_per_atom": 161, "magnetic_order": "none"}, "run_times": {"this_property": ["r²SCAN+rVV10 single point with electric field gradients (80 atoms, 64 k-points): 32 s on 16 vCPUs (AMD EPYC)."]}}